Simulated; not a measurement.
{"formula": "Ba3O2Br", "space_group": "P2_1/m", "property": "electric field gradients and quadrupole couplings", "method": {"name": "r²SCAN+rVV10", "program": "dft", "known_error": "In our tests on 74 crystals, 83 quadrupole couplings of various elements lay typically 10% from the measured ones, and within 25% four times in five, though small ones can be far off."}, "notes": ["The gradients are for atoms at rest. Vzz is the tensor's principal value of largest size. A coupling is the size of eQVzz/h, for the isotope's tabulated quadrupole moment Q (Stone, IAEA, INDC(NDS)-0833, 2021). A site's number counts its element's sites in the structure's order."], "caution": "Some of these results are doubtful; see the notes after them.", "values": {"sites": {"Ba1": {"Vzz_1e21_V_per_m2": 11.9, "asymmetry": 0.36, "isotope": "137Ba", "quadrupole_coupling_size_MHz": 67.9, "highest_NQR_line_MHz": 34.7}, "Ba2": {"Vzz_1e21_V_per_m2": 22.4, "asymmetry": 0.89, "isotope": "137Ba", "quadrupole_coupling_size_MHz": 128, "highest_NQR_line_MHz": 71.9}, "Ba3": {"Vzz_1e21_V_per_m2": 12.6, "asymmetry": 0.34, "isotope": "137Ba", "quadrupole_coupling_size_MHz": 71.8, "highest_NQR_line_MHz": 36.6}, "O1": {"Vzz_1e21_V_per_m2": -1.22, "asymmetry": 0.59, "isotope": "17O", "quadrupole_coupling_size_MHz": 0.756, "highest_NQR_line_MHz": 0.214}, "O2": {"Vzz_1e21_V_per_m2": -1.44, "asymmetry": 0.44, "isotope": "17O", "quadrupole_coupling_size_MHz": 0.891, "highest_NQR_line_MHz": 0.258}, "Br": {"Vzz_1e21_V_per_m2": 2.4, "asymmetry": 0.05, "Vzz_axis": "at 62° to its shortest bond (to Ba)", "isotope": "79Br", "quadrupole_coupling_size_MHz": 17.9, "highest_NQR_line_MHz": 8.95}}}, "structure": {"cell": {"a": 7.643, "b": 4.312, "c": 12.195, "beta": 96.25}, "sites": [["Ba", "2e", 0.1566, 0.25, 0.0948], ["Ba", "2e", 0.2571, 0.25, 0.7735], ["Ba", "2e", 0.8018, 0.25, 0.5229], ["O", "2e", 0.0166, 0.25, 0.8936], ["O", "2e", 0.1267, 0.25, 0.5801], ["Br", "2e", 0.4356, 0.25, 0.3312]], "relaxed_in": "r²SCAN+rVV10", "starting_structure": "a calculated one from the Alexandria database"}, "ground_state": {"method": "r²SCAN+rVV10", "program": "dft", "energy_above_hull_meV_per_atom": 47, "magnetic_order": "none"}, "notes_on_the_results": {"notes": ["By Löwdin's projections, Br's p orbital along the axis of Vzz holds 1.79 electrons, and the two across it 1.82 each on average. These counts move charge from anions to cations, so they compare only between sites with like neighbours, and to about 0.03 electron. In our tests an imbalance of under 0.2 electron followed the gradient poorly.", "At Ba1, Ba2, Ba3, O1 and O2, a coarser mesh of k-points may change the gradient by up to a quarter, or by 0.04 × 10²¹ V/m² where it is small.", "Where the asymmetry is near 1, Vzz's sign and axis say little.", "The remaining notes are on the crystal's structure and ground state.", "No moments are counted, by the atomic spheres and the net moment, but the run that gives the ground state's energy is spin-polarised, which the real crystal may not be. Its spin density's absolute value adds up to 0.10 μB per atom. Other results here may be for a state without spin."]}, "run_times": {"this_property": ["r²SCAN+rVV10 single point with electric field gradients, 2 runs (12 atoms): 15 s (480 k-points) and 33 s (240 k-points) on 16 vCPUs.", "r²SCAN+rVV10 single point (12 atoms, 240 k-points, spin-polarised): 53 s on 16 vCPUs (AMD EPYC).", "Together these used 27 vCPU-minutes."]}}